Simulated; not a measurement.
{"formula": "SiP4H8", "space_group": "P2_1/c", "property": "electric field gradients and quadrupole couplings", "method": {"name": "r²SCAN+rVV10", "program": "dft", "known_error": "In our tests on 74 crystals, 83 quadrupole couplings of various elements lay typically 10% from the measured ones, and within 25% four times in five, though small ones can be far off."}, "notes": ["The gradients are for atoms at rest. Vzz is the tensor's principal value of largest size. A coupling is the size of eQVzz/h, for the isotope's tabulated quadrupole moment Q (Stone, IAEA, INDC(NDS)-0833, 2021). A site's number counts its element's sites in the structure's order.", "Our tests had no ²H.", "The remaining notes are on the crystal's structure and ground state.", "In a crystal of molecules, the gap in r²SCAN+rVV10 was typically 35 to 45% narrower than by G₀W₀ in our tests."], "values": {"sites": {"Si": {"Vzz_1e21_V_per_m2": 0.57, "asymmetry": 0.39}, "P1": {"Vzz_1e21_V_per_m2": -8.29, "asymmetry": 0.29}, "P2": {"Vzz_1e21_V_per_m2": -8.52, "asymmetry": 0.29}, "P3": {"Vzz_1e21_V_per_m2": -8.47, "asymmetry": 0.35}, "P4": {"Vzz_1e21_V_per_m2": -8.46, "asymmetry": 0.38}, "H1": {"Vzz_1e21_V_per_m2": 1.67, "asymmetry": 0.08, "Vzz_axis": "towards a neighbouring P", "isotope": "2H", "quadrupole_coupling_size_MHz": 0.115, "highest_NQR_line_MHz": 0.089}, "H2": {"Vzz_1e21_V_per_m2": 1.69, "asymmetry": 0.08, "Vzz_axis": "towards a neighbouring P", "isotope": "2H", "quadrupole_coupling_size_MHz": 0.117, "highest_NQR_line_MHz": 0.09}, "H3": {"Vzz_1e21_V_per_m2": 1.71, "asymmetry": 0.06, "Vzz_axis": "towards a neighbouring P", "isotope": "2H", "quadrupole_coupling_size_MHz": 0.118, "highest_NQR_line_MHz": 0.09}, "H4": {"Vzz_1e21_V_per_m2": 1.7, "asymmetry": 0.06, "Vzz_axis": "towards a neighbouring P", "isotope": "2H", "quadrupole_coupling_size_MHz": 0.117, "highest_NQR_line_MHz": 0.09}, "H5": {"Vzz_1e21_V_per_m2": 1.64, "asymmetry": 0.08, "Vzz_axis": "towards a neighbouring P", "isotope": "2H", "quadrupole_coupling_size_MHz": 0.114, "highest_NQR_line_MHz": 0.087}, "H6": {"Vzz_1e21_V_per_m2": 1.68, "asymmetry": 0.07, "Vzz_axis": "towards a neighbouring P", "isotope": "2H", "quadrupole_coupling_size_MHz": 0.116, "highest_NQR_line_MHz": 0.089}, "H7": {"Vzz_1e21_V_per_m2": 1.68, "asymmetry": 0.07, "Vzz_axis": "towards a neighbouring P", "isotope": "2H", "quadrupole_coupling_size_MHz": 0.116, "highest_NQR_line_MHz": 0.089}, "H8": {"Vzz_1e21_V_per_m2": 1.71, "asymmetry": 0.07, "Vzz_axis": "towards a neighbouring P", "isotope": "2H", "quadrupole_coupling_size_MHz": 0.118, "highest_NQR_line_MHz": 0.091}}}, "structure": {"cell": {"a": 9.838, "b": 7.228, "c": 10.923, "beta": 103.37}, "sites": [["Si", "4e", 0.2542, 0.0576, 0.371], ["P", "4e", 0.0755, 0.0228, 0.2004], ["P", "4e", 0.197, 0.5851, 0.0378], ["P", "4e", 0.3039, 0.1412, 0.9231], ["P", "4e", 0.4464, 0.5759, 0.8289], ["H", "4e", -0.0209, 0.13, 0.2498], ["H", "4e", 0.1181, 0.1732, 0.1342], ["H", "4e", 0.0749, 0.6703, 0.9643], ["H", "4e", 0.281, 0.7441, 0.0341], ["H", "4e", 0.2834, 0.0814, 0.796], ["H", "4e", 0.3786, 0.7457, 0.7862], ["H", "4e", 0.4224, 0.4989, 0.7058], ["H", "4e", 0.4508, 0.1622, 0.9395]], "relaxed_in": "r²SCAN+rVV10", "starting_structure": "a calculated one from the Materials Project"}, "ground_state": {"method": "r²SCAN+rVV10", "program": "dft", "energy_above_hull_meV_per_atom": 22, "magnetic_order": "none"}, "run_times": {"this_property": ["r²SCAN+rVV10 single point with electric field gradients (52 atoms, 54 k-points): 14 s on 16 vCPUs (AMD EPYC)."]}}